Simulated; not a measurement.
{"material": "ZnO with Zr on 2.08% of the cation sites and compensating vacancies on 2.08% of the cation sites, stress-free", "series": ["ZnO with 1 X on cation sites and 1 cation vacancy, in a cell of 48 formula units, stress-free: the element X changes", "ZnO with n Zr on cation sites and n cation vacancies, in a cell of 48 formula units, stress-free: the number n changes"], "method": "Plane-wave PAW DFT in our DFT code, with static nuclei, in a neutral periodic cell of 48 formula units, Zn46ZrO48. Structures were searched with the learned potential PET-MAD, which also proposed the steps, and relaxed on r²SCAN+rVV10's forces at the k-point (¼, ¼, ¼). Values in r²SCAN, PBEsol and LDA are each relaxed again in that functional, on its own lattice, and HSE06's are single points on the r²SCAN+rVV10 structures. Energies, gaps and charges are taken on four k-points that include Γ, after a search for lower electronic states, which also tries spin in the main method, and in the others if the gap is narrow. A gap is between the last filled and the first empty level there, a defect's included. The smooth cutoff is centred at 570 eV, or 510 eV in HSE06. The cell's size and c/a are free, and it keeps its hexagonal or cubic shape. The cations are in one fixed quasi-random arrangement. Coordinations are Hoppe's effective ones, with their weighted bond lengths. PET-MAD tried each compensating vacancy or guest anion on each site in turn, separately in each stress-free phase. The layered structure is the wurtzite's own cell, relaxed with each column's mean buckling held at zero, so it needn't be a minimum. Rock salt and zinc blende have a quasi-random arrangement of their own. Two cells' levels are lined up by the mean electrostatic potential at their O atoms. There is no vibrational, surface or interface energy.", "known_errors": ["The checks against measurements give mean differences, for r²SCAN+rVV10 unless another method is named. Our marks were set beforehand. A value's is in brackets, and changes between compositions or stresses have to be within 50% of their size, with 80% going the right way.", "The lattice constant a, against AlScN and GaScN films: 0.8% off on 13 values (mark 1%); the changes are 31% off; 9 of 9 go the right way. This met our marks.", "The ratio c/a, against AlScN, AlBN, GaScN and ZnMgO films: 0.9% off on 20 values (mark 1.5%); the changes are 33% off; 12 of 12 go the right way. This met our marks.", "The HSE06 gap, against AlScN, AlBN, AlYN and ZnMgO films: 12% off on 13 values (mark 10%); the changes are 39% off; 7 of 8 go the right way. This missed our marks.", "The dopant's share past which rock salt is lower than wurtzite, against where it first appears in films: 33% off on 4 values (mark 25%). This missed our marks. It's 49% against 35 to 40% in AlScN, 37% against 58% in ZnMgO, and 19% against 30% in AlCrN.", "Other dopants weren't checked, nor the effects of vacancies or strain.", "VASP's r²SCAN+rVV10 differs by 1% on 7 energies (of 339 meV per formula unit on average).", "In undoped crystals, on 33 energies (of 350 meV per formula unit on average), the differences from the RPA are 3% for r²SCAN+rVV10, 5% for r²SCAN, 9% for PBEsol, 6% for LDA and 4% for HSE06.", "A doped cell's stress-free phases are searched twice, the second time harder. So a lower form may remain.", "Another quasi-random arrangement of the dopants changed 36 energies between phases by 5% on average, and 27 meV per formula unit at most."], "energy_over_the_wurtzite_phase_meV_per_formula_unit": {"layered hexagonal (held flat)": {"r²SCAN+rVV10": 82.5, "r²SCAN": 92.2, "PBEsol": 95.2, "LDA": 97.1, "HSE06": 101.7, "methods_agree_on_the_sign": "yes"}, "rock salt": {"r²SCAN+rVV10": 112.4, "r²SCAN": 164.6, "PBEsol": 181.6, "LDA": 171.7, "HSE06": 217.8, "methods_agree_on_the_sign": "yes"}, "zinc blende": {"r²SCAN+rVV10": 25.3, "r²SCAN": 24.2, "PBEsol": 19.3, "LDA": 20.3, "HSE06": 27.7, "methods_agree_on_the_sign": "yes"}}, "lowest_of_these": {"r²SCAN+rVV10": "wurtzite", "r²SCAN": "wurtzite", "PBEsol": "wurtzite", "LDA": "wurtzite", "HSE06": "wurtzite"}, "changes": {"from": "ZnO, stress-free", "the layered hexagonal (held flat) phase's energy over the wurtzite phase's, in meV per formula unit": {"r²SCAN+rVV10": -25.1, "r²SCAN": -26.6, "PBEsol": -26.5, "LDA": -27.3, "HSE06": -29.5, "methods_agree_on_the_sign": "yes"}, "the rock salt phase's energy over the wurtzite phase's, in meV per formula unit": {"r²SCAN+rVV10": -39.3, "r²SCAN": -41.3, "PBEsol": -42.6, "LDA": -45.0, "HSE06": -45.6, "methods_agree_on_the_sign": "yes"}, "the zinc blende phase's energy over the wurtzite phase's, in meV per formula unit": {"r²SCAN+rVV10": 7.9, "r²SCAN": 6.2, "PBEsol": 5.3, "LDA": 7.1, "HSE06": 4.8, "methods_agree_on_the_sign": "yes"}, "the wurtzite phase's gap, in eV": {"r²SCAN+rVV10": -0.12, "r²SCAN": -0.14, "PBEsol": -0.11, "LDA": -0.11, "HSE06": -0.2, "methods_agree_on_the_sign": "yes"}, "the wurtzite phase's last filled and first empty levels, in eV": {"HSE06": [0.27, 0.08]}}, "phases": {"wurtzite": {"search": "PET-MAD relaxed 91 starts, of which 91 kept this phase, and r²SCAN+rVV10 refined 13.", "r²SCAN+rVV10": {"a_A": 3.245, "c_A": 5.134, "c_over_a": 1.582, "mean_u": 0.3865, "least_and_most_buckling_of_a_column_A": [0.44, 0.63], "volume_per_cation_site_A3": 23.41, "by_element": {"Zn": {"coordination": 4.0, "bond_A": 1.966, "bader_charge_e": 1.29}, "Zr": {"coordination": 4.4, "bond_A": 2.032, "bader_charge_e": 2.58}, "O": {"coordination": 3.9, "bond_A": 1.968, "bader_charge_e": -1.29}}}, "r²SCAN": {"a_A": 3.255, "c_A": 5.152}, "PBEsol": {"a_A": 3.248, "c_A": 5.154}, "LDA": {"a_A": 3.207, "c_A": 5.094}, "gap_eV": {"r²SCAN+rVV10": 1.09, "r²SCAN": 1.12, "PBEsol": 0.61, "LDA": 0.7, "HSE06": 2.37}, "lowest_sites_found": [{"what": "cation vacancy", "bonded_sites": ["O", "O", "O", "O"], "nearest_dopant_A": 3.2}]}, "layered hexagonal (held flat)": {"r²SCAN+rVV10": {"a_A": 3.419, "c_A": 4.452, "c_over_a": 1.302, "mean_u": 0.5, "least_and_most_buckling_of_a_column_A": [0.0, 0.0], "volume_per_cation_site_A3": 22.53, "by_element": {"Zn": {"coordination": 4.4, "bond_A": 2.02, "bader_charge_e": 1.31}, "Zr": {"coordination": 4.7, "bond_A": 2.03, "bader_charge_e": 2.58}, "O": {"coordination": 4.3, "bond_A": 2.021, "bader_charge_e": -1.31}}}, "r²SCAN": {"a_A": 3.425, "c_A": 4.48}, "PBEsol": {"a_A": 3.417, "c_A": 4.491}, "LDA": {"a_A": 3.377, "c_A": 4.428}, "gap_eV": {"r²SCAN+rVV10": 1.43, "r²SCAN": 1.48, "PBEsol": 0.95, "LDA": 1.06, "HSE06": 2.72}, "last_filled_and_first_empty_levels'_shifts_from_the_wurtzite_phase_eV": {"HSE06": [-0.3, 0.05]}}, "rock salt": {"search": "PET-MAD relaxed 91 starts, of which 91 kept this phase, and r²SCAN+rVV10 refined 5.", "r²SCAN+rVV10": {"a_A": 4.261, "volume_per_cation_site_A3": 19.34, "by_element": {"Zn": {"coordination": 5.9, "bond_A": 2.126, "bader_charge_e": 1.34}, "Zr": {"coordination": 5.9, "bond_A": 2.098, "bader_charge_e": 2.63}, "O": {"coordination": 5.8, "bond_A": 2.125, "bader_charge_e": -1.33}}}, "r²SCAN": {"a_A": 4.275}, "PBEsol": {"a_A": 4.271}, "LDA": {"a_A": 4.22}, "gap_eV": {"r²SCAN+rVV10": 1.65, "r²SCAN": 1.63, "PBEsol": 0.95, "LDA": 1.18, "HSE06": 2.86}, "last_filled_and_first_empty_levels'_shifts_from_the_wurtzite_phase_eV": {"HSE06": [-0.23, 0.26]}, "lowest_sites_found": [{"what": "cation vacancy", "bonded_sites": ["O", "O", "O", "O", "O", "O"], "nearest_dopant_A": 3.0}]}, "zinc blende": {"search": "PET-MAD relaxed 91 starts, of which 90 kept this phase, and r²SCAN+rVV10 refined 5.", "r²SCAN+rVV10": {"a_A": 4.549, "volume_per_cation_site_A3": 23.54, "by_element": {"Zn": {"coordination": 4.0, "bond_A": 1.964, "bader_charge_e": 1.28}, "Zr": {"coordination": 3.9, "bond_A": 1.976, "bader_charge_e": 2.51}, "O": {"coordination": 3.9, "bond_A": 1.965, "bader_charge_e": -1.28}}}, "r²SCAN": {"a_A": 4.564}, "PBEsol": {"a_A": 4.558}, "LDA": {"a_A": 4.501}, "gap_eV": {"r²SCAN+rVV10": 1.08, "r²SCAN": 1.11, "PBEsol": 0.6, "LDA": 0.7, "HSE06": 2.35}, "last_filled_and_first_empty_levels'_shifts_from_the_wurtzite_phase_eV": {"HSE06": [-0.09, -0.11]}, "lowest_sites_found": [{"what": "cation vacancy", "bonded_sites": ["O", "O", "O", "O"], "nearest_dopant_A": 3.2}]}}, "r²SCAN+rVV10_structure_of_the_wurtzite_phase": {"cell_A": [[9.735, 0.0, 0.0], [0.0, 11.241, 0.0], [0.0, 0.0, 10.268]], "fractional_positions": {"Zn": "0.9979 0.9994 0.9984; 0.1666 0.2490 0.9977; 0.9971 0.1652 0.2492; 0.1637 0.4190 0.2507; 0.9967 0.9989 0.5049; 0.1645 0.2538 0.5055; 0.0000 0.1662 0.7519; 0.1687 0.4164 0.7521; 0.9998 0.4994 0.9999; 0.1677 0.7495 0.9972; 0.9970 0.6653 0.2502; 0.1499 0.9093 0.2401; 0.9992 0.4983 0.5025; 0.1643 0.7405 0.5067; 0.9997 0.6666 0.7520; 0.1739 0.9195 0.7543; 0.3403 0.9963 0.0303; 0.5016 0.2501 0.9975; 0.3324 0.1830 0.2400; 0.5020 0.4226 0.2490; 0.5085 0.2572 0.5057; 0.3351 0.1598 0.7540; 0.5003 0.4171 0.7522; 0.3338 0.5019 0.0030; 0.5000 0.7545 0.0057; 0.3353 0.6689 0.2490; 0.3342 0.4999 0.4997; 0.5046 0.7418 0.4981; 0.3359 0.6661 0.7513; 0.4972 0.9181 0.7458; 0.6621 0.9983 0.0051; 0.8316 0.2495 0.0030; 0.6649 0.1652 0.2487; 0.8325 0.4176 0.2503; 0.6756 0.0005 0.4987; 0.8362 0.2481 0.4988; 0.6690 0.1656 0.7510; 0.8337 0.4158 0.7515; 0.6666 0.5025 0.0009; 0.8321 0.7502 0.0012; 0.6626 0.6719 0.2477; 0.8203 0.9171 0.2476; 0.6704 0.4993 0.5008; 0.8341 0.7488 0.4998; 0.6666 0.6671 0.7506; 0.8329 0.9155 0.7513", "Zr": "0.3408 0.9966 0.4484", "O": "0.9931 0.0001 0.1909; 0.1606 0.2531 0.1908; 0.0052 0.1637 0.4433; 0.1668 0.4167 0.4436; 0.0034 0.9985 0.6955; 0.1700 0.2478 0.6961; 0.9989 0.1668 0.9430; 0.1678 0.4163 0.9433; 0.9986 0.5002 0.1918; 0.1642 0.7461 0.1903; 0.9997 0.6637 0.4428; 0.1609 0.9081 0.4420; 0.0015 0.4993 0.6942; 0.1677 0.7520 0.6968; 0.9997 0.6668 0.9431; 0.1736 0.9205 0.9482; 0.3187 0.0076 0.2309; 0.5018 0.2556 0.1907; 0.3381 0.1764 0.4419; 0.5018 0.4192 0.4422; 0.3319 0.0010 0.6629; 0.4990 0.2485 0.6961; 0.3340 0.1594 0.9482; 0.4995 0.4174 0.9434; 0.3307 0.4987 0.1946; 0.4975 0.7416 0.1898; 0.3324 0.6669 0.4435; 0.5107 0.9110 0.4560; 0.3340 0.4996 0.6916; 0.5003 0.7502 0.6911; 0.3338 0.6668 0.9414; 0.4934 0.9200 0.9384; 0.6694 0.0069 0.1896; 0.8333 0.2519 0.1947; 0.6668 0.1671 0.4437; 0.8352 0.4142 0.4431; 0.6674 0.9998 0.6916; 0.8351 0.2494 0.6909; 0.6670 0.1666 0.9411; 0.8327 0.4163 0.9429; 0.6692 0.5016 0.1924; 0.8341 0.7503 0.1929; 0.6710 0.6637 0.4415; 0.8374 0.9146 0.4416; 0.6672 0.4992 0.6929; 0.8343 0.7494 0.6916; 0.6661 0.6682 0.9410; 0.8319 0.9163 0.9415"}}, "run_times": ["one phase's search with PET-MAD, and its r²SCAN+rVV10 relaxations in our DFT code, 6 runs (95 atoms): 254 to 685 s each on 8 vCPUs (AMD EPYC 9755, Intel Xeon).", "one route's r²SCAN+rVV10 relaxations and elastic bands in our DFT code, with starts and steps from PET-MAD (95 atoms): 932 s on 8 vCPUs (AMD EPYC 9755).", "r²SCAN+rVV10 single points in our DFT code, with a search for lower electronic states and Bader charges (95 atoms): 1,037 s on 8 vCPUs (AMD EPYC 9755).", "the phases, bands and saddle relaxed again in r²SCAN, in our DFT code, with steps from PET-MAD (95 atoms): 581 s on 8 vCPUs (AMD EPYC 9755).", "r²SCAN single points in our DFT code, with a search for lower electronic states (95 atoms): 364 s on 8 vCPUs (AMD EPYC 9755).", "the phases, bands and saddle relaxed again in PBEsol, in our DFT code, with steps from PET-MAD (95 atoms): 470 s on 8 vCPUs (AMD EPYC 9755).", "PBEsol single points in our DFT code, with a search for lower electronic states (95 atoms): 395 s on 8 vCPUs (AMD EPYC 9755).", "the phases, bands and saddle relaxed again in LDA, in our DFT code, with steps from PET-MAD (95 atoms): 328 s on 8 vCPUs (AMD EPYC 9755).", "LDA single points in our DFT code, with a search for lower electronic states (95 atoms): 372 s on 8 vCPUs (AMD EPYC 9755).", "HSE06 single points in our DFT code, with a search for lower electronic states (95 atoms): 43 s on one H100."]}